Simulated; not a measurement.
{"formula": "Nb2Co2Au", "space_group": "P4/mbm", "property": "electric field gradients and quadrupole couplings", "method": {"name": "r²SCAN", "program": "dft", "known_error": "These runs use the DFT code's usual PAW data, as the ground state did."}, "notes": ["The gradients are for atoms at rest. Vzz is the tensor's principal value of largest size. A coupling is the size of eQVzz/h, for the isotope's tabulated quadrupole moment Q (Stone, IAEA, INDC(NDS)-0833, 2021).", "Spin–orbit coupling is left out, which can move the gradients at and beside Au. In our tests it moved some heavy elements' by next to nothing, and Bi's in Bi₂Se₃ by over half.", "The gradients are those of the magnetic state, whose order, uneven filling of the orbitals or slight distortion can give a site a gradient or an asymmetry that the structure's symmetry forbids. Where it makes a site's atoms differ, the largest is given. An NQR line leaves out the hyperfine field of that order, which would split it.", "The remaining notes are on the crystal's structure and ground state.", "r²SCAN puts the magnetic metals Cr, Fe and Co too low in energy beside many of their compounds, so one that has been made can seem unstable, most of all where that element is among its competing phases.", "r²SCAN can give a metal moments that are too large, or that the real one lacks, and can choose the wrong order."], "caution": "Some of these results are doubtful; see the notes after them.", "structure": {"cell": {"a": 6.973, "c": 3.033}, "sites": [["Nb", "4g", 0.1679, 0.6679, 0], ["Co", "4h", 0.3693, 0.8693, 0.5], ["Au", "2b", 0, 0, 0.5]], "relaxed_in": "r²SCAN", "starting_structure": "a calculated one from the Open Quantum Materials Database"}, "values": {"sites": {"Nb": {"Vzz_1e21_V_per_m2": 5.58, "asymmetry": 0.89, "isotope": "93Nb", "quadrupole_coupling_size_MHz": 43.2, "highest_NQR_line_MHz": 6.72}, "Co": {"Vzz_1e21_V_per_m2": 4.53, "asymmetry": 0.04, "isotope": "59Co", "quadrupole_coupling_size_MHz": 46.0, "highest_NQR_line_MHz": 9.85}, "Au": {"Vzz_1e21_V_per_m2": 21.5, "asymmetry": 0.0, "Vzz_axis": "along c (towards a neighbouring Au)", "isotope": "197Au", "quadrupole_coupling_size_MHz": 284, "highest_NQR_line_MHz": 142}}}, "ground_state": {"method": "r²SCAN", "program": "dft", "energy_above_hull_meV_per_atom": 12, "magnetic_order": "antiferromagnetic"}, "notes_on_the_results": {"notes": ["By Löwdin's projections in the DFT code, Au's d orbitals hold 9.54 electrons, and dxy + dx²−y² − (dxz + dyz)/2 − dz² is −0.05, with z along the axis of Vzz. These counts move charge from anions to cations, so they compare only between sites with like neighbours, and to about 0.03 electron. A positive imbalance makes Vzz more positive, but uneven p orbitals, which aren't counted, often outweigh it.", "The gradient at Au is less sure than the known error says. Those of linear gold(I) were 11 to 38% too small, and those of square-planar gold(III) up to 1.9 mm/s off, most of all where the measured one is near zero.", "At Nb and Co, a coarser mesh of k-points may change the gradient by up to a quarter, or by 0.04 × 10²¹ V/m² where it is small.", "Where the asymmetry is near 1, Vzz's sign and axis say little."]}, "run_times": {"this_property": ["r²SCAN single point with electric field gradients (10 atoms, 2,592 k-points, spin-polarised): 2.8 min on 16 vCPUs (Intel Xeon).", "r²SCAN single point with electric field gradients on a coarser k-mesh as a check (10 atoms, 1,274 k-points, spin-polarised): 3.5 min on 4 vCPUs (Intel Xeon).", "r²SCAN single point (10 atoms, 550 k-points, spin-polarised): 55 s on 16 vCPUs (AMD EPYC).", "Together these used 74 vCPU-minutes."]}}